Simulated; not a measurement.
{"formula": "BaV2O6", "space_group": "P2_1/c", "property": "band gap", "method": {"name": "HSE06, without phonons or spin–orbit coupling, but for the values that name the coupling", "program": "dft", "known_error": "In our tests on 25 oxides of early transition metals to which it gave 2 to 4 eV, HSE06 missed the measured gap, mostly an edge of absorption, by 0.4 eV on average, and was usually too wide."}, "values": {"band_gap_eV": 3.62, "gap_type": "direct", "valence_top_at": "Γ", "conduction_bottom_at": "Γ", "least_direct_gap_eV": 3.62, "band_gap_with_spin_orbit_eV": 3.62}, "structure": {"cell": {"a": 4.563, "b": 5.302, "c": 9.934, "beta": 93.85}, "sites": [["Ba", "2a", 0, 0, 0], ["V", "4e", 0.4071, 0.029, 0.3559], ["O", "4e", 0.0488, 0.0395, 0.3491], ["O", "4e", 0.4886, 0.6551, 0.716], ["O", "4e", 0.4976, 0.7182, 0.9766]], "relaxed_in": "r²SCAN", "starting_structure": "a guess, made by putting other elements into another crystal's structure, and relaxing or resizing it with learned potentials"}, "ground_state": {"method": "r²SCAN", "program": "dft", "energy_above_hull_meV_per_atom": 26, "band_gap_eV": 2.55, "magnetic_order": "none"}, "notes_on_the_results": {"notes": ["Spin–orbit coupling doesn't change the gap in r²SCAN on this structure, and so is taken not to change HSE06's.", "The remaining notes are on the crystal's structure and ground state.", "The crystal lies 26 meV per atom above another structure of this formula, one from the Materials Project in space group C222."]}, "run_times": {"this_property": ["HSE06 single point with band energies (18 atoms, 50 k-points, bands at 8 k-points): 39 s on 16 vCPUs (AMD EPYC).", "r²SCAN+SOC single point with band energies (18 atoms, 40 k-points, with a search for the band edges over many further k-points): 10 s on 16 vCPUs (AMD EPYC).", "Together these used 13 vCPU-minutes.", "Of these, the runs added for a study of the band edges with spin–orbit coupling (methods run: r²SCAN+SOC) used 2.7 vCPU-minutes.", "A calculation may also rest on runs that weren't added for it."]}}